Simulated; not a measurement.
{"formula": "ZrNiIn", "space_group": "Pmma", "property": "plasma frequency and Fermi velocity", "method": {"name": "r²SCAN", "program": "The DFT code and BoltzTraP2 26.3.1", "known_error": "In our tests on 28 metals, its plasma frequencies missed the measured ones by 13% in the median and were mostly too high, most of all in the magnets Fe and FeSn, at 1.7 and 2.6 times the measured."}, "notes": ["BoltzTraP2 interpolated the bands from 300 irreducible k-points. The sums over the Fermi surface are at 300 K, without spin–orbit coupling. The plasma frequency is Drude's, unscreened. All electrons are taken to have one mean free path λ, which isn't calculated. Correlations that make electrons heavier are left out."], "structure": {"cell": {"a": 12.683, "b": 3.449, "c": 7.34}, "sites": [["Zr", "2e", 0.25, 0, 0.1636], ["Zr", "4i", 0.0486, 0, 0.7912], ["Ni", "2e", 0.25, 0, 0.5582], ["Ni", "4j", 0.0905, 0.5, 0.0664], ["In", "2f", 0.25, 0.5, 0.8246], ["In", "4j", 0.1135, 0.5, 0.433]], "relaxed_in": "r²SCAN", "starting_structure": "a calculated one from the Alexandria database"}, "values": {"plasma_frequency_eV": 2.63, "rms_fermi_velocity_1e5_m_per_s": 3.67, "resistivity_times_mean_free_path_1e-16_ohm_m2": 26.8, "lowest_plasma_frequency_eV": 1.06, "highest_plasma_frequency_eV": 4.21, "resistivity_times_mean_free_path_along_best_axis_1e-16_ohm_m2": 10.5, "resistivity_times_mean_free_path_along_worst_axis_1e-16_ohm_m2": 151}, "ground_state": {"method": "r²SCAN", "program": "dft", "energy_above_hull_meV_per_atom": 0, "magnetic_order": "none"}, "notes_on_the_results": {"notes": ["The plasma frequency is 4.21 eV along b, 1.37 along a and 1.06 along c, with a root mean square of 2.63. On their own k-mesh, these sums have 0.35 states per eV and atom at the Fermi level.", "The resistivity times λ is 10.5 × 10⁻¹⁶ Ω m² along b, 95.8 along a and 151 along c, with a harmonic mean of 26.8."]}, "run_times": {"this_property": ["r²SCAN single point with band energies, 5 runs (18 atoms, 144 k-points): from 10 s (bands at 54 k-points) to 43 s (bands at 320 k-points) on 16 vCPUs, summing to 2.3 min.", "BoltzTraP2, band interpolation and Boltzmann transport, 3 runs (18 atoms, 10 bands): from 3 s (300 irreducible k-points) to 4 s (132 irreducible k-points) on 4 vCPUs, summing to 11 s.", "Together these used 38 vCPU-minutes."]}}